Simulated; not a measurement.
{"formula": "Ti(HPO3)2", "space_group": "P-3", "property": "spin–orbit splittings at the band edges", "method": {"name": "r²SCAN with spin–orbit coupling", "program": "dft", "known_error": "In our tests on 11 semiconductors with no atom heavier than tellurium, r²SCAN's split-off energies were typically 5% under the measured ones (in Carrier and Wei, arXiv:cond-mat/0403409), while its gaps are usually too narrow, and its spin splittings have had only one test against measurement (Sakano et al., arXiv:1205.3005)."}, "notes": ["The bands, and so the gap, were made self-consistent with spin–orbit coupling, with no atom moved.", "The crystal has an inversion, which with time reversal keeps every level twofold, so no band's spins are split.", "Coordinates of k are in the reciprocal axes of the conventional cell.", "The remaining notes are on the crystal's structure and ground state.", "In our tests on oxides, the gap in r²SCAN with a U missed measured ones by 0.5 eV on average, and was about as often too wide as too narrow."], "values": {"r²SCAN_gap_without_the_coupling_eV": 3.51, "r²SCAN_gap_with_the_coupling_eV": 3.51, "valence_top_at": "near k = (0.19, −0.02, 0.19)", "conduction_bottom_at": "L", "valence_spin_splitting_meV": 0, "valence_spin_splitting_coefficient_α_eV_Å": 0, "conduction_spin_splitting_meV": 0, "conduction_spin_splitting_coefficient_α_eV_Å": 0}, "structure": {"cell": {"a": 5.059, "c": 5.647}, "sites": [["Ti", "1a", 0, 0, 0], ["H", "2d", "1/3", "2/3", 0.523], ["P", "2d", "1/3", "2/3", 0.2762], ["O", "6g", 0.0882, 0.3479, 0.1987]], "relaxed_in": "r²SCAN+U+rVV10 (U = 1.4 eV on Ti)", "starting_structure": "a calculated one from the Alexandria database"}, "ground_state": {"method": "r²SCAN+U+rVV10", "program": "dft", "energy_above_hull_meV_per_atom": 0, "magnetic_order": "none"}, "notes_on_the_results": {"notes": ["Without the coupling, neither edge is a threefold level that lies clear of the other bands, so no split-off energy is given."]}, "run_times": {"this_property": ["r²SCAN single point, 2 runs (11 atoms): 7 s (81 k-points) and 16 s (375 k-points) on 4 vCPUs (Intel Xeon).", "r²SCAN single point with band energies, 2 runs (11 atoms, 81 k-points): 12 s (bands at 63 k-points) and 16 s (bands at 92 k-points) on 4 vCPUs (Intel Xeon).", "r²SCAN+SOC single point with band energies (11 atoms, 81 k-points, with a search for the band edges over many further k-points): 7 s on 16 vCPUs (Intel Xeon).", "Together these used 5.3 vCPU-minutes."]}}